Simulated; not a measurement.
{"formula": "SrMg2Ga2N4", "space_group": "Cm", "property": "Pockels effect", "method": {"name": "r²SCAN perturbation theory for χ⁽²⁾, the Raman tensors, the Born charges and the vibrations at Γ, in a clamped cell at 0 K and at low optical frequency", "program": "The DFT code, with our own scripts for combining those by Veithen, Gonze and Ghosez's formula", "known_error": "In our tests on ten bulk crystals with gaps over 1.5 eV in r²SCAN, a main entry was typically 16% from the measured one and 0.6 to 1.3 times it, but three or four times off against films of AlN and GaN, and other entries were rougher."}, "notes": ["r is in Voigt's notation, with x along a, y along b and z normal to both. Symmetry gives the entries that aren't listed, and all change sign in the inverted crystal.", "Each largest value is over all polarisations of the light and directions of the field. The field's sense, which isn't given, is the one that makes r positive, and its parts' signs follow that.", "A field E changes the refractive index n by −n³rE/2.", "The electrons' and the ions' parts are given for the six largest entries only.", "The remaining notes are on the crystal's structure and ground state.", "The gap in r²SCAN is typically 20 to 30% too narrow, by our tests."], "values": {"largest_r_pm_per_V": 3.87, "largest_n3r_pm_per_V": 49.1, "largest_n3r_over_the_permittivity_along_the_field_pm_per_V": 3.32, "of_the_largest_r": {"light_polarised": "at θ = 42° from z and φ = 180° from x", "field": "at θ = 46° from z and φ = 180° from x", "electrons_part_pm_per_V": 1.76, "ions_part_pm_per_V": 2.11, "clamped_permittivity_along_the_field": 14.8, "vibrations_that_give_most": [{"frequency_cm-1": 133, "part_pm_per_V": 1.08, "kinetic_energy": "65% on Sr and 25% on Ga"}, {"frequency_cm-1": 307, "part_pm_per_V": 0.78, "kinetic_energy": "58% on Mg and 33% on N"}, {"frequency_cm-1": 450, "part_pm_per_V": 0.54, "kinetic_energy": "76% on N, 12% on Mg and 11% on Ga"}]}, "r_pm_per_V": {"r11": -2.28, "r31": -2.21, "r53": -1.87, "r62": 1.82, "r33": 1.13, "r21": 0.71, "r51": 0.55, "r23": -0.54, "r13": 0.46, "r42": -0.32}, "electrons_parts_pm_per_V": {"r11": -0.8, "r31": -1.05, "r53": -1.01, "r62": 0.79, "r33": 0.26, "r21": 0.8}, "ions_parts_pm_per_V": {"r11": -1.48, "r31": -1.16, "r53": -0.86, "r62": 1.03, "r33": 0.87, "r21": -0.09}, "refractive_indices_for_light_polarised": {"at θ = 7° from z and φ = 180° from x": 2.318, "along b": 2.338, "at θ = 83° from z and φ = 0° from x": 2.36}}, "structure": {"cell": {"a": 11.745, "b": 3.339, "c": 8.31, "beta": 134.86}, "sites": [["Sr", "2a", 0, 0, 0], ["Mg", "2a", 0.1823, 0, 0.5488], ["Mg", "2a", 0.6424, 0, 0.8178], ["Ga", "2a", 0.3727, 0, 0.1779], ["Ga", "2a", 0.8181, 0, 0.4563], ["N", "2a", 0.2605, 0, 0.8577], ["N", "2a", 0.4048, 0, 0.6373], ["N", "2a", 0.5976, 0, 0.3474], ["N", "2a", 0.785, 0, 0.1925]], "relaxed_in": "r²SCAN", "starting_structure": "a calculated one from the Materials Project"}, "ground_state": {"method": "r²SCAN", "program": "dft", "energy_above_hull_meV_per_atom": 0, "magnetic_order": "none"}, "notes_on_the_results": {"notes": ["The electrons' response keeps r²SCAN's own gap, which is about 2.3 eV on its k-mesh, though a mesh can miss the band edges. The cell is clamped, as above its acoustic resonances, so the part that a piezoelectric strain adds is left out.", "The product n³r is largest for about the same light and field as r.", "The ratio of n³r to the clamped permittivity along the field is largest for about the same light and field as r."]}, "run_times": {"this_property": ["r²SCAN DFPT Raman tensors and χ⁽²⁾ with their ground state (9 atoms, 147 k-points, 400-point k-mesh for the density and further k-points of its own for the field's response): 2.7 min on 16 vCPUs (AMD EPYC).", "r²SCAN DFPT Γ-point phonons, permittivity and Born charges with their ground state (9 atoms, 144 k-points, further k-points of its own for the field's response): 28 s on 16 vCPUs (AMD EPYC).", "Together these used 50 vCPU-minutes."]}}